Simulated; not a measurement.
{"formula": "Ca3SnN", "space_group": "Pm-3m", "property": "a calculation that gave no result", "of": {"calculation": "magnetocrystalline anisotropy", "settings": {"functional": "r2SCAN", "self-consistent": false}}, "method": {"name": "magnetocrystalline anisotropy, for the crystal as relaxed in r²SCAN", "program": "dft"}, "caution": "The crystal's structure or ground state is in some doubt; see the notes after the results.", "structure": {"cell": {"a": 4.885}, "sites": [["Ca", "3c", 0, 0.5, 0.5], ["Sn", "1a", 0, 0, 0], ["N", "1b", 0.5, 0.5, 0.5]], "relaxed_in": "r²SCAN", "starting_structure": "a calculated one from the Alexandria database"}, "ground_state": {"method": "r²SCAN", "program": "dft", "energy_above_hull_meV_per_atom": 0, "magnetic_order": "ferromagnetic"}, "notes_on_the_results": {"notes": ["No orbital moments are given, since the spins' response to spin–orbit coupling could not be solved. By its cubic symmetry the crystal has no anisotropy of second order.", "The remaining notes are on the crystal's structure and ground state.", "Learned potentials relaxed some other structures of this formula and put them higher, and DFT didn't calculate them, so one may still be lower.", "DFT often gives a metal weak moments that the real one lacks, so this one's may not be real.", "Spin–orbit coupling takes the ground state's largest spin moment from 0.27 to 0.09 μB."]}, "run_times": {"this_calculation": ["r²SCAN single point with force-theorem magnetic anisotropy, stopped by an error (5 atoms, 500 k-points, spin-polarised): 10 s on 16 vCPUs (AMD EPYC)."]}}